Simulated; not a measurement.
{"what": "The least recoil energy that knocks SiF₃ off a surface, as in sputtering and in the ion step of plasma atomic layer etching", "surface": "Si₀.₅Ge₀.₅(100)-(2×1), with one H on each dimer atom, then modified (H replaced by F: 8 in the cell, or 6.5 per nm²)", "kick": "It's given to the group SiF₃, led by its Si, along the outward normal. All its atoms get the same velocity, whereas a real collision usually hits one. Of a recoil of the Si alone, only 33% would be the motion of the group as a whole, so its threshold could be quite different.", "series": "Other records change the material, its ending, the modifier, its coverage, the kicked atoms or the angle.", "method": "Born–Oppenheimer molecular dynamics in plane-wave PAW DFT, with r²SCAN in VASP, a cutoff of 400 eV and no dipole correction. It has a shifted 2×2 mesh, Gaussian smearing of 0.08 eV, whose free energy it follows, and the PAW files F, Ge, H and Si.", "search": "The kicked atoms are given one common velocity, and the rest start still, at 0 K. Velocity Verlet moves them on VASP's forces, with no thermostat and a time step that keeps each move under about 0.1 Å. As bonds stretch, the electrons are solved again from spin-polarised starts, and a lower state is taken. A trial near the threshold then goes back to about where that state became the lower. The energy that it still gains is added to the outward motion of the kicked atoms and their ligands. A trial ends once the leading atom has turned back, or has come clear, with whatever it carries, by 2.5 Å more than the covalent radii's sum and at least 4 Å, or by 0.8 Å less once it's over the whole slab and pulled by under 0.2 eV/Å. One that does neither in 1.6 ps or 700 steps, or that nears the slab's next image, counts as not leaving. One that is clear counts as leaving if it has energy to spare. That is its kinetic energy along the normal, less the binding that remains and the numerical drift of the total energy, of which a hot molecule, or one with atoms that weren't kicked, is charged only its rise's share. The binding comes from the slab and the fragment calculated apart, each neutral and as it stands. Kicks are tried until one that takes it off and one that doesn't lie within 6%. That assumes that a stronger kick never does less, which can fail where the atom runs into others or can take them with it. Where that seemed likely, a weaker kick was tried too.", "limits": "This is one site and one direction, and counts only the first flight. What leaves is taken to be neutral, and the electrons stay in their lowest state that was found. Their total spin is free to change, which a real flight may be too quick for, and would then cost more. There are no vibrations, which would spread the threshold, and no spin–orbit coupling, which would lower it for a heavy open-shell atom. It isn't the ion energy at which sputtering begins, since an ion passes on only part of its energy, and that has to be turned outwards.", "check_against_measurements": "Three thresholds in r²SCAN were checked against electron-beam damage. A threshold's largest part is the energy to free an atom, which was checked by 24 elements' cohesive energies, without zero-point or spin–orbit terms. In r²SCAN those are a mean of 0.36 eV (6%) off, and the differences between elements 0.51 eV (25%), of which 94% have the right sign. The three thresholds meet the marks that were set beforehand, and those differences miss theirs, of 20%. Neither check has a surface of this sort, so it's unchecked.", "slab": "F₈Ge₂₈H₁₆Si₂₈, over 122 Å². The slab was cut from the bulk crystal, with 7 atomic layers and an H-capped back. The lowest 2 layers and their H are held. Of the surface before its modification: The alloy is one random arrangement, with each layer half Ge and every dimer Si–Ge, whereas Ge gathers at a real face. The modified layer is the lowest, in r²SCAN+rVV10 in our DFT code, of those that learned potentials proposed after 8,813 trial structures. A plasma leaves a layer that is less ordered, and often thicker. Its lattice is r²SCAN+rVV10's, from our DFT code. Its free atoms were relaxed in r²SCAN in VASP, to a largest force of 0.04 eV/Å.", "threshold_in_r²SCAN": {"eV": 3.5, "between_eV": [3.407, 3.594], "found": "as the middle of those two kicks, to within 2.7%", "the_Si_leaves_just_above_it_as": "SiF₃", "ratio_to_the_frozen_removal_energy": 1.24}, "the_kicked_atoms": {"about": "In r²SCAN, before the kick. Bonds are judged by distance, up to 1.25 times the covalent radii's sum, but none is counted between a compound's cations, and only one for an H on a non-metal. Bader's charges scatter by about 0.1 e between like atoms, and divide a bond between the host's own atoms unreliably.", "kicked_mass_Da": 85.1, "depth_of_the_Si_under_the_highest_atom_Å": 0.98, "bonds_to_the_rest_Å": {"Si–Ge": [2.37]}, "bonds_within_the_group_Å": {"Si–F": [1.58, 1.58, 1.59]}, "Bader_charges_e": {"the_kicked_Si": 2.53, "the_whole_group": 0.04, "mean_of_the_atoms_that_hold_it": {"Ge": -0.15}}, "the_slab's_gap_on_these_k_points_eV": 0.48}, "frozen_removal_energy": {"about": "The energy to take the kicked atoms far away with every atom frozen, theirs and the slab's, as single points on the r²SCAN structure. The slab and the free atoms are each neutral, and each the lowest that a few starting spins led to. The other methods start from r²SCAN's electronic states, and only rVV10 has long-range dispersion. Nothing relaxes, so it's more than a desorption energy.", "eV": {"r²SCAN": 2.83, "r²SCAN+rVV10": 3.0, "PBEsol": 2.85, "RPBE": 2.37, "HSE06": 2.8}, "the_methods": "agree that it costs energy", "spread_eV": 0.62, "spread_%_of_r²SCAN's": 22.0, "moments_in_r²SCAN_μB": {"free SiF₃": 1, "the slab that is left": 1.0}}, "trials_in_r²SCAN": [{"kick_eV": 3.407, "outcome": "the Si turned back", "after_fs": 296, "steps_calculated": 92, "highest_rise_of_the_group's_centre_Å": 2.2, "gained_by_changes_of_spin_state_eV": 0.01, "drift_of_the_total_energy_%_of_the_kick": 3.1}, {"kick_eV": 3.594, "outcome": "SiF₃ leaves", "after_fs": 188, "steps_calculated": 61, "highest_rise_of_the_group's_centre_Å": 2.54, "kinetic_energy_along_the_normal_eV": 0.16, "binding_that_remains_eV": 0.07, "spare_eV": 0.01, "gained_by_changes_of_spin_state_eV": 0.04, "drift_of_the_total_energy_%_of_the_kick": 2.1}, {"kick_eV": 3.792, "outcome": "SiF₃ leaves", "after_fs": 151, "steps_calculated": 56, "highest_rise_of_the_group's_centre_Å": 2.52, "kinetic_energy_along_the_normal_eV": 0.41, "binding_that_remains_eV": 0.12, "spare_eV": 0.22, "gained_by_changes_of_spin_state_eV": 0.03, "drift_of_the_total_energy_%_of_the_kick": 1.9}, {"kick_eV": 4.259, "outcome": "SiF₃ leaves", "after_fs": 120, "steps_calculated": 39, "highest_rise_of_the_group's_centre_Å": 2.5, "kinetic_energy_along_the_normal_eV": 0.93, "binding_that_remains_eV": 0.11, "spare_eV": 0.74, "gained_by_changes_of_spin_state_eV": 0.09, "drift_of_the_total_energy_%_of_the_kick": 1.7}], "the_slowest_flight_that_left": {"about": "In r²SCAN, after the kick of 3.594 eV. The rise, the kinetic energy and the pull are along the normal, for the centre of mass of the kicked atoms with any ligands that hung on them, less any that have broken away. Their moment is that within the PAW spheres, which hold only part of it.", "columns": ["fs", "rise_Å", "kinetic_energy_eV", "the_cell's_potential_energy_eV", "pull_back_eV_per_Å", "moment_μB"], "rows": [[20.82, 0.57, 2.81, 0.72, 2.02, 0.0], [40.43, 1.02, 1.9, 1.52, 1.99, 0.0], [69.85, 1.54, 0.94, 2.3, 1.69, 0.0], [112.35, 2.01, 0.34, 2.94, 0.77, 0.34], [184.27, 2.52, 0.16, 3.2, 0.12, 0.44]], "hardest_pull_eV_per_Å": 2.04, "at_a_rise_of_Å": 0.65, "as_SiF₃_comes_clear": {"angle_from_the_normal_deg": 26, "kinetic_energy_of_its_sideways_motion_eV": 0.04, "kinetic_energy_of_its_rotation_and_vibration_eV": 0.02, "kinetic_energy_of_the_slab_eV": 0.25, "largest_move_of_an_atom_of_the_slab_Å": 0.82}}, "tests_of_the_method": {"The frozen removal energy in r²SCAN on a Γ-centred 3×3 mesh": {"eV": 2.83, "difference_eV": 0.0, "difference_%": 0.0}}, "structure": {"about": "In Å, with atoms counted from 0.", "cell": [[11.067, 0.0, 0.0], [0.0, 11.067, 0.0], [0.0, 0.0, 26.4]], "symbols": ["Si", "Si", "Ge", "Si", "Ge", "Si", "Ge", "Ge", "Ge", "Si", "Ge", "Si", "Si", "Si", "Ge", "Ge", "H", "H", "H", "H", "H", "H", "H", "H", "H", "H", "H", "H", "H", "H", "H", "H", "Si", "Ge", "Ge", "Si", "Ge", "Si", "Si", "Ge", "Si", "Ge", "Si", "Ge", "Si", "Ge", "Ge", "Si", "Ge", "Si", "Si", "Ge", "Si", "Ge", "Ge", "Si", "Si", "Ge", "Ge", "Ge", "Si", "Si", "Si", "Ge", "Si", "F", "F", "F", "F", "F", "Ge", "Si", "Si", "Ge", "Ge", "Si", "Ge", "F", "F", "F"], "positions": [[8.3, 5.533, 2.959], [0.0, 8.3, 2.959], [8.3, 0.0, 2.959], [0.0, 2.767, 2.959], [2.767, 5.533, 2.959], [5.533, 8.3, 2.959], [2.767, 0.0, 2.959], [5.533, 2.767, 2.959], [9.683, 4.15, 4.343], [1.383, 6.917, 4.343], [9.683, 9.683, 4.343], [1.383, 1.383, 4.343], [4.15, 4.15, 4.343], [6.917, 6.917, 4.343], [4.15, 9.683, 4.343], [6.917, 1.383, 4.343], [7.483, 4.721, 2.046], [9.133, 6.326, 2.044], [0.831, 9.102, 2.049], [10.237, 7.505, 2.044], [7.467, 10.225, 2.018], [9.121, 0.841, 2.006], [10.257, 1.954, 2.036], [0.807, 3.582, 2.037], [3.584, 6.371, 2.0], [1.93, 4.685, 2.029], [6.342, 9.119, 2.042], [4.724, 7.488, 2.036], [1.928, 10.234, 2.017], [3.598, 0.842, 2.015], [6.372, 3.599, 2.017], [4.704, 1.916, 2.021], [0.045, 5.532, 5.702], [2.759, 8.28, 5.752], [11.08, 0.034, 5.771], [2.729, 2.788, 5.685], [5.523, 5.539, 5.729], [8.267, 8.301, 5.69], [5.546, 11.047, 5.714], [8.316, 2.741, 5.806], [1.382, 4.146, 7.095], [4.167, 6.926, 7.235], [1.372, 9.656, 7.097], [4.083, 1.315, 7.038], [6.916, 4.183, 7.095], [9.678, 6.923, 7.024], [6.918, 9.687, 7.15], [9.728, 1.399, 7.219], [2.611, 5.591, 8.602], [5.612, 8.288, 8.63], [2.764, 10.935, 8.462], [5.505, 2.731, 8.419], [8.277, 5.566, 8.387], [11.046, 8.327, 8.5], [8.373, 11.056, 8.621], [0.049, 2.803, 8.519], [4.282, 9.774, 9.903], [6.982, 1.514, 9.953], [9.714, 4.282, 9.857], [-0.551, 6.431, 10.712], [9.667, 9.574, 9.991], [1.438, 1.332, 9.771], [5.167, 0.53, 11.08], [1.625, 7.295, 10.127], [0.019, 11.062, 11.119], [9.936, 3.263, 13.742], [5.334, 0.2, 12.643], [0.887, 10.343, 12.253], [-0.908, 12.128, 11.903], [8.097, 1.461, 13.867], [4.228, 4.313, 9.926], [7.129, 6.961, 9.895], [6.16, 5.184, 11.076], [8.672, 7.948, 11.574], [7.859, 3.422, 11.195], [8.409, 2.954, 13.448], [3.423, 2.232, 10.773], [7.578, 3.884, 14.426], [5.722, 5.547, 12.585], [3.672, 9.007, 11.199]], "held_atoms": [0, 1, 2, 3, 4, 5, 6, 7, 8, 9, 10, 11, 12, 13, 14, 15, 16, 17, 18, 19, 20, 21, 22, 23, 24, 25, 26, 27, 28, 29, 30, 31], "kicked_atoms": [75, 65, 69, 77], "direction_of_the_kick": [0, 0, 1], "moves_of_over_0.2_Å_by_the_end_of_the_trial_at_3.594_eV": {"Ge 51": [0.11, -0.03, 0.18], "Si 52": [0.03, -0.11, 0.21], "Ge 57": [0.17, 0.21, 0.29], "Ge 58": [-0.1, -0.14, 0.35], "F 65": [-0.33, 0.31, 2.76], "F 68": [0.13, -0.08, 0.2], "F 69": [-0.3, 0.24, 2.71], "Si 72": [0.06, -0.06, 0.28], "Ge 74": [0.11, -0.07, 0.81], "Si 75": [-0.26, 0.19, 2.57], "F 77": [-0.49, 0.33, 2.1], "F 78": [-0.19, 0.17, 0.12]}}, "run_times": ["r²SCAN relaxation in VASP (80 atoms): 1,202 s on 32 vCPUs (Intel Xeon).", "single point in VASP (r²SCAN), 7 runs (76 to 80 atoms): 91 to 587 s each on 32 vCPUs (AMD EPYC, Intel Xeon).", "single points of a free atom or molecule in VASP, in several spin states (r²SCAN), 4 runs (4 atoms): 38 to 101 s each on 16 vCPUs (AMD EPYC, Intel Xeon).", "a leg of a r²SCAN trajectory in VASP, 6 runs (80 atoms): 2,047 to 4,677 s each on 32 vCPUs (AMD EPYC, Intel Xeon).", "single points in VASP (r²SCAN, r²SCAN+rVV10, PBEsol, RPBE), 2 runs (76 to 80 atoms): 193 to 258 s each on 32 vCPUs (AMD EPYC).", "single points of a free atom or molecule in VASP, in several spin states (r²SCAN, r²SCAN+rVV10, PBEsol, RPBE) (4 atoms): 60 s on 16 vCPUs (Intel Xeon).", "r²SCAN single point in VASP, with Bader's charges by critic2 (80 atoms): 167 s on 32 vCPUs (AMD EPYC).", "single points in VASP (r²SCAN, HSE06), 2 runs (76 to 80 atoms): 1,009 to 2,622 s each on 32 vCPUs (AMD EPYC, Intel Xeon).", "single points of a free atom or molecule in VASP, in several spin states (r²SCAN, HSE06) (4 atoms): 67 s on 16 vCPUs (AMD EPYC)."]}